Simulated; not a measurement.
{"formula": "CsCuS4", "space_group": "P2_12_12_1", "property": "doping limits", "method": {"name": "r²SCAN+rVV10 supercells of the charged native defects, at one k-point, corrected for their size, and set against HSE06's band edges", "program": "VASP 6.6.1, with our DFT code for the band edges and the permittivity, and pydefect 0.10.1 for the correction", "known_error": "Where two crystals' limits differed by 0.75 eV or more, the one with the lower value had reached the higher measured carrier density in 26 of 26 p-type pairs, mostly against three oxides, and 36 of 47 n-type ones, and in wide gaps the limits can be too hopeful by 0.7 eV or more."}, "notes": ["A limit is the Fermi level at which the first of these native defects costs nothing, and says nothing of whether a dopant dissolves or is shallow.", "The remaining notes are on the crystal's structure and ground state.", "r²SCAN+rVV10 puts Cu's and Ag's filled d levels too high, so such a compound's gap is typically 0.6 to 1.1 eV too narrow, and can close."], "values": {"host_band_gap_eV": 2.85, "p_type_limit_above_valence_band_eV": null, "n_type_limit_below_conduction_band_eV": null, "growth_for_these_limits": "the only one that competing phases leave"}, "structure": {"cell": {"a": 5.208, "b": 8.713, "c": 13.472}, "sites": [["Cs", "4a", 0.1633, 0.0713, 0.3353], ["Cu", "4a", 0.0338, 0.1423, 0.0623], ["S", "4a", 0.0682, 0.568, 0.9239], ["S", "4a", 0.1212, 0.706, 0.5926], ["S", "4a", 0.1506, 0.3597, 0.8486], ["S", "4a", 0.1818, 0.9007, 0.0963]], "relaxed_in": "r²SCAN+rVV10", "starting_structure": "a measured one from the Crystallography Open Database"}, "ground_state": {"method": "r²SCAN+rVV10", "program": "our DFT code", "energy_above_hull_meV_per_atom": 5, "magnetic_order": "none"}, "notes_on_the_results": {"notes": ["The limits are from vacancies of Cs, Cu and S; the vacancy of a whole S₄ group; interstitial Cs, Cu and S; the antisites Cs on Cu, Cs on S, Cu on Cs, Cu on S, S on Cs and S on Cu. Of the sites of S, only three were calculated. Net charges are in brackets, with any spin. The elements' usual charges are no guide here, so each is taken with its electrons paired at growing charges of both signs, up to one that is too great for it, and beyond 4 only as far as its ions' full charges lead. One that involves only Cs keeps its usual charge, though. Unpaired electrons are tried where one of those states has a level for them. A listed state needn't be the defect's stable one anywhere in the gap, and at a high charge may include carriers that the host traps beside it. A defect that rebuilds its bonds in a way that wasn't calculated may cost less, which would make a limit too hopeful. No group was calculated as an interstitial. The supercell has 48 atoms, and its images lie 10.2 Å apart. There, at one mean-value k-point, away from Γ, VASP relaxed 152 defect structures with PBEsol, and then, with r²SCAN+rVV10, each defect's best at each charge that it held. A relaxation stops, often at its first step in the second functional, once it is predicted to gain under 4 meV more in the first or 8 meV in the second, and that gain is counted. One that runs out of steps may have up to 50 meV left. The size correction (after Kumagai and Oba) uses a static permittivity of 5.4 to 8.6 by axis.", "Aligned by the mean electrostatic potential, HSE06's valence-band top lies 0.55 eV below r²SCAN+rVV10's, and its conduction-band bottom 0.31 eV above r²SCAN+rVV10's, whose gap is 1.99 eV with the supercell's settings. HSE06 can make a gap this wide too narrow, and both limits too hopeful. In our tests the limits were up to 0.7 eV too hopeful in main-group oxides and nitrides, and the gaps fell shortest in salts, while those of titanates and a tantalate were about right. The chemical potentials are bounded by the crystal's competing phases, calculated in our DFT code with r²SCAN+rVV10 at 0 K. Any lower form of its own formula is ignored. These energies put the crystal 5 meV per atom above its competing phases of other formulas, which is within the functional's error, so it is taken as level with them, which narrows the chemical potentials' range or fixes them.", "p-type limit: not settled, since the whole cell rearranged around Cu on Cs (2+), Cu on Cs (4+) and one form of S on Cs (2+, spin 1/2), which might pin first. The structures that did settle put it at −0.10 eV or more, counted from the valence-band top into the gap. Only with the Fermi level at that value would the Cu vacancy (+) cost nothing. This is with chemical potentials, counted from the elements at 0 K, of −2.59 eV for Cs, −0.54 eV for Cu and −0.05 eV for S, in equilibrium with solid Cs₂S₅ from the Materials Project, solid CuS₂ from the Materials Project and solid CsCu₃S₃ from Alexandria. The limit depends on how stable solid CsCu₃S₃ really is, for which only a predicted structure was used.", "In that growth, with the Fermi level at the valence-band top, the formation energies, in the order in which the donors would pin it, are 0.10 eV for the Cu vacancy (+), 1.02 eV for Cs on S (3+), 0.40 eV for the S vacancy (+, spin 1/2), 0.45 eV for interstitial Cu (+), 1.17 eV for the S vacancy (2+), 1.20 eV for Cs on S (2+, spin 1/2), 0.78 eV for S on Cu (+), 2.70 eV for S on Cs (3+), 0.93 eV for Cs on S (+), 1.94 eV for S on Cs (2+, spin 1/2), 2.02 eV for the S₄ vacancy (2+), 1.03 eV for interstitial S (+, spin 1/2), 1.45 eV for Cu on S (+, spin 1), 1.55 eV for Cs on Cu (+, spin 1/2), 1.56 eV for interstitial Cs (+), 2.17 eV for the S₄ vacancy (+, spin 1/2) and 2.51 eV for S on Cs (+). Where a defect costs more at a greater charge, by these energies it never takes that charge with the Fermi level in the gap. Around the Cu vacancy (+), its 4 nearest S (at first 2.27 to 2.33 Å away) move by up to 0.3 Å outwards and 0.7 Å inwards.", "n-type limit: not settled, since the whole cell rearranged around the Cu vacancy (3−), which might pin first. The structures that did settle put it at 1.35 eV or more, counted from the conduction-band bottom into the gap. With the Fermi level at that value, the Cu vacancy (−) costs nothing. This is in the same growth. The limit depends on how stable solid CsCu₃S₃ really is, for which only a predicted structure was used.", "In that growth, with the Fermi level at the conduction-band bottom, the formation energies, in the order in which the acceptors would pin it, are −1.35 eV for the Cu vacancy (−), −0.92 eV for the Cs vacancy (−), −1.51 eV for S on Cs (2−, spin 1/2), −1.35 eV for Cu on S (2−, spin 1/2), −2.00 eV for S on Cs (3−), −1.95 eV for interstitial Cu (3−), −1.22 eV for interstitial Cu (2−, spin 1/2), −0.59 eV for S on Cu (−), −1.02 eV for interstitial S (2−), −1.40 eV for S on Cu (3−), −0.89 eV for the S vacancy (2−), −0.84 eV for S on Cu (2−, spin 1/2), −1.23 eV for Cu on S (3−), −0.38 eV for interstitial Cu (−), −0.31 eV for S on Cs (−), −0.27 eV for Cu on S (−), −0.42 eV for Cs on Cu (2−), −0.19 eV for the S vacancy (−, spin 1/2), −0.15 eV for interstitial S (−, spin 1/2), −0.15 eV for Cs on S (2−, spin 1/2), 0.44 eV for Cs on Cu (−, spin 1/2), 0.60 eV for Cs on S (−) and 0.60 eV for Cu on Cs (−, spin 1/2). Where a defect costs more at a greater charge, by these energies it never takes that charge with the Fermi level in the gap. For the S vacancy (4−), the S₄ vacancy (2−), the S₄ vacancy (4−), interstitial Cu (4−), interstitial S (4−), Cs on Cu (4−), Cs on S (3−), Cu on Cs (2−), Cu on Cs (4−), Cu on Cs (3−) and a lower form of Cu on S (3−) there is only a rough estimate from PBEsol, by which each would pin the Fermi level later. Around the Cu vacancy (−), its 4 nearest S (at first 2.27 to 2.33 Å away) move by 0.1 to 0.5 Å outwards.", "The Cu vacancy (3+), the Cu vacancy (2+), the S vacancy (4+), the S₄ vacancy (4+), the S₄ vacancy (3+), interstitial Cu (3+), interstitial Cu (2+), interstitial S (2+), interstitial S (4+), interstitial S (3+), Cs on Cu (2+), Cu on S (3+), Cu on S (2+), S on Cu (3+) and S on Cu (2+) are left out, since each doesn't hold that charge here, and takes electrons from the valence band or from distant atoms. Whether a defect holds a charge was tested only in PBEsol or r²SCAN, so a state that is left out might be held with the Fermi level between r²SCAN's band edge and HSE06's. A hole or an electron in a wide orbital that is made of a band's own states is taken to move with that band's edge from r²SCAN to HSE06. The formation energies above include that change, which is 1.10 eV for the S vacancy (2+), 0.55 eV for interstitial S (+, spin 1/2), 0.55 eV for Cs on Cu (+, spin 1/2), 0.55 eV for Cu on S (+, spin 1), 1.10 eV for S on Cs (+), 2.19 eV for S on Cs (3+) and 1.10 eV for S on Cs (2+, spin 1/2)."]}, "run_times": {"this_property": ["Our DFT code, r²SCAN single point (24 atoms, 16 k-points): 16 s on 4 vCPUs (AMD EPYC).", "Our DFT code, r²SCAN single point (24 atoms, 60 k-points): 18 s on 16 vCPUs (AMD EPYC).", "Our DFT code, r²SCAN single point with band energies, 3 runs (24 atoms, 16 k-points): from 12 s (bands at 19 k-points) to 35 s (bands at 48 k-points) on 16 vCPUs (AMD EPYC), summing to 64 s.", "Our DFT code, HSE06 single point with band energies (24 atoms, 20 k-points, bands at 3 k-points): 5.0 min on 32 vCPUs (Intel Xeon).", "Our DFT code, r²SCAN single point with band energies (24 atoms, 54 k-points, bands at 4 k-points): 11 s on 16 vCPUs (AMD EPYC).", "Our DFT code, r²SCAN DFPT Γ-point phonons, permittivity and Born charges with their ground state (24 atoms, 30 k-points, further k-points of its own for the field's response): 2.4 min on 16 vCPUs (AMD EPYC).", "pydefect, finite-size charge corrections, 197 runs: 1 to 3 s each on 4 vCPUs, summing to 7.9 min.", "Its runs, timed or not, include those on the perfect crystal, and any on an element, but not those behind its hull of competing phases."]}}